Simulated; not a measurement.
{"series": "Loss of a proton from Au(I) with 1 × L, at a net charge of −1", "what_changes": "the ligand L", "about": "These values are gathered from the members' own records, and the series may have further members that aren't given here. A pair of members is compared in the methods that have both. The methods disagree on it if two put it in opposite orders, each by more than any stated margin, and it's otherwise too close to tell if one is within that margin. Signs are counted likewise. A percentage is null where the mean size is within the margin. Agreement between methods doesn't show that they're right.", "quantities": [{"quantity": "pKa, with 12 outer waters", "methods_and_checks": ["Single points in def2-TZVPD and SMD water, with any CCSD(T) in a local approximation (DLPNO) and near its basis limit, on B3LYP-D4's structures and vibrations of the lowest forms that a learned potential proposed, at 25 °C. Any CCSD(T) has ωB97M-V's outer waters. All methods share their arrangements, which scatter by about 6 kJ/mol a solute, so small differences between members may be chance. Against 183 pKa values of complexes and oxoacids that were measured, or follow from measured constants, ωB97M-V's values with 12 outer waters were 1.6 powers of ten off on average (26% of their mean size), with a mean error of −0.3. The other methods' average misses were: PBE0-D3(BJ) 2.2, r²SCAN-D4 2.6, CCSD(T) 2.1 (on 81). Between like-charged cases that differ only in the ion or the ligand, the 1548 changes were off by 55% of their measured mean size, and 90% of the 1221 of a power of ten or more had the right sign. Within one oxidation state, the 563 changes were off by 80% of their measured mean size, and 85% of the 362 of a power of ten or more had the right sign. The check of ωB97M-V, whose marks were 2 powers of ten, 50% and 85%, was missed. "], "members": [{"member": "malonate", "note": "[Au(C₃H₃O₄)(OH)]⁻ ⇌ [Au(C₃H₂O₄)(OH)]²⁻ + H⁺.", "ωB97M-V": 2.7, "PBE0-D3(BJ)": 2.7, "r²SCAN-D4": 1.2, "CCSD(T)": 3.2}, {"member": "oxalate", "note": "[Au(C₂O₄)(H₂O)]⁻ ⇌ [Au(C₂O₄)(OH)]²⁻ + H⁺.", "ωB97M-V": 8.0, "PBE0-D3(BJ)": 7.5, "r²SCAN-D4": 6.7, "CCSD(T)": 8.0}, {"member": "sulfate", "note": "[Au(SO₄)(H₂O)]⁻ ⇌ [Au(SO₄)(OH)]²⁻ + H⁺.", "ωB97M-V": 9.8, "PBE0-D3(BJ)": 7.5, "r²SCAN-D4": 8.0, "CCSD(T)": 10.0}], "agreement": {"margin": 0.5, "all methods": {"on_each_member's_sign": {"agree": 3, "disagree": 0}, "on_each_pair's_order": {"agree": 2, "disagree": 0, "too_close_to_tell": 1}}, "PBE0-D3(BJ) against ωB97M-V": {"on_each_member's_sign": {"agree": 3, "disagree": 0}, "on_each_pair's_order": {"agree": 2, "disagree": 0, "too_close_to_tell": 1}, "mean_difference": -0.933, "mean_absolute_difference_as_percent_of_the_mean_size": 13.7, "mean_absolute_difference_in_changes_between_members_as_percent_of_their_mean_size": 32.4}, "r²SCAN-D4 against ωB97M-V": {"on_each_member's_sign": {"agree": 3, "disagree": 0}, "on_each_pair's_order": {"agree": 3, "disagree": 0}, "mean_difference": -1.53, "mean_absolute_difference_as_percent_of_the_mean_size": 22.4, "mean_absolute_difference_in_changes_between_members_as_percent_of_their_mean_size": 7.0}, "CCSD(T) against ωB97M-V": {"on_each_member's_sign": {"agree": 3, "disagree": 0}, "on_each_pair's_order": {"agree": 3, "disagree": 0}, "mean_difference": 0.233, "mean_absolute_difference_as_percent_of_the_mean_size": 3.4, "mean_absolute_difference_in_changes_between_members_as_percent_of_their_mean_size": 7.0}}}, {"quantity": "pKa, with no outer waters", "methods_and_checks": ["Single points in def2-TZVPD and SMD water, with any CCSD(T) in a local approximation (DLPNO) and near its basis limit, on B3LYP-D4's structures and vibrations of the lowest forms that a learned potential proposed, at 25 °C. Each species' form was chosen by ωB97M-V, allowing for outer waters, and so needn't be its lowest without them, or in another method. Against 184 pKa values of complexes and oxoacids that were measured, or follow from measured constants, ωB97M-V's values with no outer waters were 3.7 powers of ten off on average (61% of their mean size), with a mean error of −1.6. The other methods' average misses were: PBE0-D3(BJ) 3.7, r²SCAN-D4 3.6, LC-ωPBE-D3(BJ) 3.8, CCSD(T) 4.3 (on 98). Between like-charged cases that differ only in the ion or the ligand, the 1583 changes were off by 91% of their measured mean size, and 87% of the 1256 of a power of ten or more had the right sign. Within one oxidation state, the 564 changes were off by 118% of their measured mean size, and 85% of the 363 of a power of ten or more had the right sign. The check of ωB97M-V, whose marks were 2 powers of ten, 50% and 85%, was missed. "], "members": [{"member": "malonate", "note": "[Au(C₃H₃O₄)(OH)]⁻ ⇌ [Au(C₃H₂O₄)(OH)]²⁻ + H⁺.", "ωB97M-V": 7.8, "PBE0-D3(BJ)": 11.1, "r²SCAN-D4": 9.9, "LC-ωPBE-D3(BJ)": 10.8, "CCSD(T)": 9.9}, {"member": "oxalate", "note": "[Au(C₂O₄)(H₂O)]⁻ ⇌ [Au(C₂O₄)(OH)]²⁻ + H⁺.", "ωB97M-V": 4.7, "PBE0-D3(BJ)": 6.2, "r²SCAN-D4": 4.4, "LC-ωPBE-D3(BJ)": 7.1, "CCSD(T)": 6.2}, {"member": "sulfate", "note": "[Au(SO₄)(H₂O)]⁻ ⇌ [Au(SO₄)(OH)]²⁻ + H⁺.", "ωB97M-V": 4.1, "PBE0-D3(BJ)": 5.7, "r²SCAN-D4": 4.0, "LC-ωPBE-D3(BJ)": 6.6, "CCSD(T)": 6.0}], "agreement": {"margin": 0.5, "all methods": {"on_each_member's_sign": {"agree": 3, "disagree": 0}, "on_each_pair's_order": {"agree": 2, "disagree": 0, "too_close_to_tell": 1}}, "PBE0-D3(BJ) against ωB97M-V": {"on_each_member's_sign": {"agree": 3, "disagree": 0}, "on_each_pair's_order": {"agree": 2, "disagree": 0, "too_close_to_tell": 1}, "mean_difference": 2.13, "mean_absolute_difference_as_percent_of_the_mean_size": 38.6, "mean_absolute_difference_in_changes_between_members_as_percent_of_their_mean_size": 48.6}, "r²SCAN-D4 against ωB97M-V": {"on_each_member's_sign": {"agree": 3, "disagree": 0}, "on_each_pair's_order": {"agree": 2, "disagree": 0, "too_close_to_tell": 1}, "mean_difference": 0.567, "mean_absolute_difference_as_percent_of_the_mean_size": 15.1, "mean_absolute_difference_in_changes_between_members_as_percent_of_their_mean_size": 64.9}, "LC-ωPBE-D3(BJ) against ωB97M-V": {"on_each_member's_sign": {"agree": 3, "disagree": 0}, "on_each_pair's_order": {"agree": 2, "disagree": 0, "too_close_to_tell": 1}, "mean_difference": 2.63, "mean_absolute_difference_as_percent_of_the_mean_size": 47.6, "mean_absolute_difference_in_changes_between_members_as_percent_of_their_mean_size": 16.2}, "CCSD(T) against ωB97M-V": {"on_each_member's_sign": {"agree": 3, "disagree": 0}, "on_each_pair's_order": {"agree": 2, "disagree": 0, "too_close_to_tell": 1}, "mean_difference": 1.83, "mean_absolute_difference_as_percent_of_the_mean_size": 33.1, "mean_absolute_difference_in_changes_between_members_as_percent_of_their_mean_size": 16.2}}}]}